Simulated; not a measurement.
{"formula": "AgCrSe2", "space_group": "R-3m", "property": "band gap and magnetic moments under pressure", "method": {"name": "r²SCAN, from cells of slightly less and more volume with the shape and atoms relaxed, at 0 K", "program": "dft", "known_error": "In our tests of r²SCAN on nine mostly stiff crystals without moments, the gap's dE/d ln V was on average 1.0 eV from the measured one and its dE/dP 7 meV per GPa, though a soft crystal's error per GPa can be many times that, and those tests say nothing of a magnet's slopes."}, "notes": ["The remaining notes are on the crystal's structure and ground state.", "The crystal lies 11 meV per atom above another structure of this formula, a measured one (COD 9012117) in space group R3m.", "r²SCAN can choose the wrong magnetic order, or give one to a crystal that really has none."], "caution": "The crystal's structure or ground state is in some doubt; see the notes after the results.", "structure": {"cell": {"a": 3.714, "c": 22.907}, "sites": [["Ag", "3a", 0, 0, 0], ["Cr", "3b", 0, 0, 0.5], ["Se", "6c", 0, 0, 0.1081]], "relaxed_in": "r²SCAN", "starting_structure": "a calculated one from the Alexandria database"}, "values": {"gap_slope_with_pressure_meV_per_GPa": -26.0, "gap_slope_with_log_volume_eV": 1.48, "least_direct_gap_slope_with_log_volume_eV": 3.76, "log_moment_slope_with_log_volume": 0.53, "hydrostatic_bulk_modulus_GPa": 56.8}, "measured": ["Measured on CrAgSe2 (R3m): bulk modulus 57.8 GPa (roughly, at room temperature, from ultrasonic speeds of sound)."], "ground_state": {"method": "r²SCAN", "program": "dft", "energy_above_hull_meV_per_atom": 11, "band_gap_eV": 0.8, "magnetic_order": "antiferromagnetic"}, "notes_on_the_results": {"notes": ["With 2% less and more volume (steps of 0.02 in ln V), and the shape and atoms relaxed, in the same magnetic order, the pressure changes by +1.18 and −1.09 GPa, which is a bulk modulus of 56.8 GPa. Each 1% of volume changes a by 0.46% and c by 0.09%.", "The r²SCAN gap changes by −33 meV when squeezed and by +26 meV when stretched, so dE/d ln V is 1.48 eV and dE/dP is −26.0 meV per GPa.", "The least direct gap changes by −78 meV when squeezed and by +72 meV when stretched, so its dE/d ln V is 3.76 eV and its dE/dP is −66.2 meV per GPa.", "The integral of the spin density's size, which is 0.88 μB per atom, changes by −1.06% when squeezed and by +1.08% when stretched, so d ln m/d ln V is 0.53.", "The remaining notes are on the crystal's structure and ground state.", "Without a U, the gap in r²SCAN of a compound with moments on an open d shell can be several times too narrow."]}, "run_times": {"this_property": ["r²SCAN relaxation in a fixed cell, 5 runs (8 atoms, 200 k-points, spin-polarised): from 9 s to 18 s (both of those: 3 steps) on 16 vCPUs, summing to 62 s.", "r²SCAN single point with band energies, 3 runs (8 atoms, 200 k-points, spin-polarised): from 32 s to 48 s (both of those: bands at 36 k-points) on 4 vCPUs (Intel Xeon), summing to 1.9 min.", "Together these used 24 vCPU-minutes."]}}